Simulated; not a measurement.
{"formula": "K2SiS3", "space_group": "C2/m", "property": "phonon spectrum", "method": {"name": "harmonic phonons by finite displacements in r²SCAN+rVV10", "program": "The DFT code for the forces and phonopy 4.13 for the dynamical matrices, with our own scripts for the force constants, their interpolation and the sums", "known_error": "In our tests of r²SCAN on insulators without moments, the highest optical frequency at Γ, without any longitudinal shift, was typically 1.3% from the measured one (91 crystals) and the entropy at 298 K 1.2% (62), with nine in ten within about 6 and 4%, but one soft polar mode was 30% too low. Those tests had phonopy's usual interpolation, and not this one, which hasn't been tested against measurement. It's least sure for the softest sound waves, which it can make too stiff or too soft, and so for the displacements, above all in layers, chains or molecules."}, "notes": ["The force constants are from frozen waves at 6 distinct wavevectors, on a superlattice that is at least 13 Å across.", "The LO–TO splitting is from Born charges and ε∞ found by perturbation theory with r²SCAN.", "The optical frequencies at Γ are without the shift of the longitudinal modes.", "The sums over the modes are given whether or not the crystal survives to each temperature, and leave out anharmonicity and thermal expansion.", "An instability between the calculated wavevectors could be missed, as could a weak one to a uniform strain.", "The Debye temperature is that of a Debye spectrum with the same mean frequency, and can lie far from the usual one, which rests on the sound waves.", "Wavevectors q are in the reciprocal axes of the conventional cell.", "The remaining notes are on the crystal's structure and ground state.", "The gap in r²SCAN+rVV10 is typically 20 to 30% too narrow, by our tests."], "caution": "Some of these results are doubtful; see the notes after them.", "values": {"has_imaginary_modes": null, "highest_frequency_cm-1": 631, "optical_frequencies_at_gamma_cm-1": [38, 71, 74, 77, 80, 92, 108, 109, 109, 115, 116, 119, 125, 143, 146, 149, 154, 169, 189, 190, 210, 225, 235, 248, 280, 353, 383, 404, 491, 497, 563, 592, 593], "highest_longitudinal_frequency_at_gamma_cm-1": 631, "frequencies_at_zone_boundary_cm-1": {"q = (0, 0, 1/2)": [18, 41, 43, 46, 64, 72, 74, 82, 97, 108, 109, 111, 112, 112, 124, 126, 131, 145, 147, 157, 168, 192, 201, 208, 231, 235, 249, 281, 353, 388, 404, 496, 534, 563, 595, 602], "q = (1, 0, 0)": [28, 52, 53, 56, 64, 66, 76, 77, 88, 93, 102, 113, 121, 122, 122, 129, 144, 144, 147, 154, 167, 190, 192, 210, 228, 234, 248, 281, 353, 387, 404, 494, 506, 573, 600, 611], "q = (1/2, 1/2, 1/2)": [37, 58, 68, 72, 74, 89, 91, 92, 93, 98, 103, 109, 112, 117, 125, 127, 137, 141, 145, 158, 171, 187, 209, 210, 228, 239, 246, 276, 358, 383, 396, 498, 515, 548, 595, 603], "q = (1, 0, 1/2)": [38, 39, 47, 66, 69, 76, 77, 83, 92, 95, 111, 113, 116, 118, 119, 124, 141, 142, 153, 154, 167, 190, 190, 207, 226, 234, 251, 281, 353, 383, 404, 492, 495, 571, 596, 624], "q = (1/2, 1/2, 0)": [51, 55, 61, 66, 78, 79, 90, 93, 95, 100, 103, 104, 116, 121, 126, 131, 134, 138, 152, 154, 168, 193, 205, 209, 228, 239, 248, 276, 358, 381, 396, 495, 519, 549, 596, 598]}, "dispersion_cm-1": {"(ζ, 0, 0)": {"ζ = 0": [0, 0, 0, 38, 71, 77, 80, 80, 92, 108, 109, 111, 115, 116, 119, 125, 143, 146, 149, 169, 171, 189, 190, 210, 233, 235, 248, 280, 353, 386, 404, 497, 525, 563, 592, 608], "ζ = 1/2*": [16, 37, 53, 54, 64, 67, 78, 80, 89, 100, 112, 113, 114, 119, 119, 130, 141, 143, 152, 154, 168, 191, 195, 209, 230, 234, 250, 279, 353, 388, 404, 496, 515, 569, 596, 609], "ζ = 1": [28, 52, 53, 56, 64, 66, 76, 77, 88, 93, 102, 113, 121, 122, 122, 129, 144, 144, 147, 154, 167, 190, 192, 210, 228, 234, 248, 281, 353, 387, 404, 494, 506, 573, 600, 611]}, "(0, ζ, 0)": {"ζ = 0": [0, 0, 0, 38, 71, 74, 77, 81, 92, 108, 109, 115, 116, 119, 125, 141, 146, 149, 150, 154, 169, 189, 195, 210, 225, 235, 248, 280, 353, 383, 404, 491, 512, 563, 592, 593], "ζ = 1/2*": [29, 49, 58, 77, 77, 83, 89, 93, 97, 101, 101, 108, 117, 120, 123, 133, 136, 147, 149, 155, 168, 188, 208, 210, 225, 238, 247, 275, 358, 383, 396, 494, 516, 552, 595, 597], "ζ = 1": [28, 52, 53, 56, 64, 66, 76, 77, 88, 93, 102, 113, 121, 122, 122, 129, 144, 144, 147, 154, 167, 190, 192, 210, 228, 234, 248, 281, 353, 387, 404, 494, 506, 573, 600, 611]}, "(0, 0, ζ)": {"ζ = 0": [0, 0, 0, 38, 71, 74, 77, 80, 92, 108, 109, 112, 115, 116, 119, 125, 143, 149, 152, 163, 169, 189, 190, 210, 235, 237, 248, 280, 353, 388, 404, 497, 534, 563, 592, 603], "ζ = 1/4*": [13, 28, 41, 52, 60, 68, 76, 77, 94, 107, 108, 110, 113, 115, 124, 126, 144, 144, 153, 154, 168, 191, 196, 209, 234, 235, 248, 281, 353, 388, 404, 496, 534, 563, 594, 603], "ζ = 1/2": [18, 41, 43, 46, 64, 72, 74, 82, 97, 108, 109, 111, 112, 112, 124, 126, 131, 145, 147, 157, 168, 192, 201, 208, 231, 235, 249, 281, 353, 388, 404, 496, 534, 563, 595, 602]}}, "density_of_states": {"bin_width_cm-1": 40, "percent_of_modes": [2, 15, 21, 17, 7, 10, 5, 1, 3, 4, 1, 0, 5, 2, 5, 2]}, "mean_frequency_cm-1": 213, "mean_frequency_by_element_cm-1": {"K": 107, "Si": 390, "S": 224}, "debye_temperature_of_the_mean_frequency_K": 409, "widest_gap_cm-1": 87, "branch_groups": [{"branches": 21, "range_cm-1": [0, 175], "kinetic_energy_percent": {"K": 55, "S": 40}}, {"branches": 3, "range_cm-1": [187, 211], "kinetic_energy_percent": {"S": 78, "Si": 12}}, {"branches": 2, "range_cm-1": [225, 240], "kinetic_energy_percent": {"S": 78, "Si": 18}}, {"branches": 1, "range_cm-1": [246, 251], "kinetic_energy_percent": {"S": 86, "Si": 12}}, {"branches": 1, "range_cm-1": [275, 283], "kinetic_energy_percent": {"S": 75, "Si": 24}}, {"branches": 1, "range_cm-1": [353, 358], "kinetic_energy_percent": {"Si": 55, "S": 45}}, {"branches": 1, "range_cm-1": [381, 388], "kinetic_energy_percent": {"S": 90}}, {"branches": 1, "range_cm-1": [396, 404], "kinetic_energy_percent": {"S": 98}}, {"branches": 3, "range_cm-1": [491, 573], "kinetic_energy_percent": {"Si": 62, "S": 38}}, {"branches": 2, "range_cm-1": [592, 631], "kinetic_energy_percent": {"Si": 64, "S": 35}}], "zero_point_energy_meV_per_atom": 39.6, "vibrational_free_energy_meV_per_atom": {"50 K": 39, "100 K": 34, "200 K": 15, "298 K": -14, "600 K": -145, "1000 K": -376}, "vibrational_entropy_J_per_K_mol_atoms": {"50 K": 4.5, "100 K": 12.3, "200 K": 24.3, "298 K": 32.7, "600 K": 49.0, "1000 K": 61.5}, "isochoric_heat_capacity_J_per_K_mol_atoms": {"50 K": 7.9, "100 K": 14.5, "200 K": 20.0, "298 K": 22.2, "600 K": 24.1, "1000 K": 24.6}, "isochoric_specific_heat_at_298_K_J_per_g_K": 0.657, "mean_on_site_force_constant_N_per_m": {"K": 30, "Si": 312, "S": 137}, "rms_displacement_along_one_axis_at_298_K_Å": null, "rms_displacement_along_one_axis_at_0_K_Å": null, "rms_displacement_by_axis_at_298_K_Å": null}, "structure": {"cell": {"a": 12.833, "b": 6.613, "c": 9.18, "beta": 125.23}, "sites": [["K", "4i", 0.0824, 0, 0.3657], ["K", "4i", 0.3101, 0, 0.1884], ["Si", "4i", 0.3807, 0, 0.8168], ["S", "4g", 0, 0.2551, 0], ["S", "4i", 0.2039, 0, 0.7763], ["S", "4i", 0.3845, 0, 0.5942]], "relaxed_in": "r²SCAN+rVV10", "starting_structure": "a calculated one, made by putting other elements into a structure from the Materials Project or the Crystallography Open Database and relaxing it with the learned potential PET-OMat"}, "ground_state": {"method": "r²SCAN+rVV10", "program": "dft", "energy_above_hull_meV_per_atom": 0, "magnetic_order": "none"}, "notes_on_the_results": {"notes": ["For the interpolation, each force constant, apart from the dipoles' part, which is summed by Ewald's method, is shared among its pair's periodic images, with weights that fall as the seventh power of their distance, and the shares are then adjusted to meet Born and Huang's conditions of rotational invariance and zero stress. That leaves the modes at the superlattice's own wavevectors as they were calculated.", "The zone's boundary is listed only where a wave doubles the cell. The softest mode there has 60% of its kinetic energy on S and 33% on K, and moves the atoms mostly along b. S moves furthest.", "A mode at Γ or on the zone's boundary is too soft, beside the calculation's noise, to be sure of its frequency or that it's real, so the displacements are unsettled and may be far off, and the sums at 50 to 200 K are less sure than the rest.", "The dispersion's lines are in the reciprocal axes of the conventional cell, and run from Γ up to the wave that doubles the primitive cell. A point with * is interpolated, which is least sure for the lowest branches, and can make a real mode imaginary, or an imaginary one real. At ζ = 0 the longitudinal modes have their shift for that direction."]}, "run_times": {"this_property": ["r²SCAN+rVV10 single point (12 atoms, 4×4×4 k-mesh): 14 s on 4 vCPUs (Intel Xeon).", "r²SCAN+rVV10 single point, 96 runs: from 7 s (12 atoms, 4×4×4 k-mesh) to 27 s (24 atoms, 32 k-points) on 16 vCPUs (Intel Xeon), summing to 24 min.", "r²SCAN DFPT permittivity and Born charges with their ground state (12 atoms, 36 k-points, further k-points of its own for the field's response): 26 s on 16 vCPUs (Intel Xeon).", "phonopy, phonon spectrum and thermal properties from given force constants (12 atoms): 3 s on 4 vCPUs (AMD EPYC).", "phonopy, phonon spectrum and thermal properties from given force constants (12 atoms): 34 s on 1 vCPU (Intel Xeon).", "phonopy, phonon density of states from given force constants (12 atoms): 13 s on 1 vCPU (Intel Xeon).", "phonopy, phonon dispersion from given force constants (12 atoms): 1 s on 1 vCPU (Intel Xeon).", "Together these used 6.6 vCPU-hours."]}}